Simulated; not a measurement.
{"formula": "LaCuGa", "space_group": "P6_3/mmc", "property": "optical response and colour of a metal", "method": {"name": "r²SCAN", "program": "dft", "known_error": "In our tests on 21 metals, its reflectance near 633 nm missed the measured one by 4 percentage points in the median, but by 19 to 28 in copper, TiN and AuAl₂, and in an earlier test by 38 in VN."}, "notes": ["The spectrum is that of independent particles, without local fields or spin–orbit coupling. The free electrons' damping isn't calculated, but taken as 0.1 eV. The transitions between bands are smeared by 0.1 eV, and their lifetimes, which would smooth peaks and dips, are left out.", "A reflectance is a flat surface's at normal incidence, and the colour is that of its mirror reflection in daylight. They and ε are means over polarisations. The film is free-standing and has that mean ε, and the sunlight is AM1.5G. The sphere is far smaller than the wavelength, and a value for a range is a mean over photon energy.", "r²SCAN puts the filled d bands of Cu too high, so any transitions from them begin too low, in a true metal by some tenths of an eV. These are the figures of the magnetic order that is given, and can change much with that order. The plasma energy and colour can be far off if the moments are false. r²SCAN misplaces the f levels of La, so the transitions from or to them are unreliable.", "The lowest plasmon is taken as the first energy at which ε₁ rises through zero with an ε₂ under 2, or under 5 if that zero is sharp. The strongest peak of energy loss can lie far higher. Over 8 eV ε₁ often grazes zero, so the plasmon can be many eV wide, and another zero could have counted. Its energy hasn't been tested against measurement."], "caution": "The crystal's structure or ground state is in some doubt; see the notes after the results.", "structure": {"cell": {"a": 4.377, "c": 8.11}, "sites": [["La", "2a", 0, 0, 0], ["Cu", "2c", "1/3", "2/3", 0.25], ["Ga", "2d", "1/3", "2/3", 0.75]], "relaxed_in": "r²SCAN", "starting_structure": "a calculated one from the Open Quantum Materials Database"}, "values": {"unscreened_plasma_energy_of_free_electrons_eV": 3.74, "least_unscreened_plasma_energy_over_polarisations_eV": 3.41, "polarisation_of_plasmon_and_onset": "across c", "lowest_plasmon_eV": 12.45, "interband_onset_eV": null, "reflectance_percent": {"450 nm": 41, "550 nm": 40, "633 nm": 53, "650 nm": 57}, "permittivity_at_633_nm": {"ε1": -4.4, "ε2": 8.4}, "interband_ε2": {"0.5 eV": 51, "0.75 eV": 60, "1 eV": 40, "1.25 eV": 25, "1.5 eV": 15, "2 eV": 7.9, "3 eV": 8.4, "5 eV": 6.8}, "plasmonic_quality_−ε1/ε2_at_633_nm": 0.52, "colour_CIELAB": {"L*": 71, "a*": 6, "b*": 1, "C*": 6}, "sunlight_absorbed_by_an_opaque_piece_percent": 42, "daylight_through_a_10_nm_film_percent": 44, "width_of_hyperbolic_range_eV": 0.0, "absorption_of_a_small_sphere_in_water_um2_per_um3": {"400 to 700 nm": 25, "700 to 1350 nm": 6.2}, "mean_interband_ε2_from_800_to_2500_nm": 38}, "ground_state": {"method": "r²SCAN", "program": "dft", "energy_above_hull_meV_per_atom": 34, "magnetic_order": "ferromagnetic"}, "notes_on_the_results": {"notes": ["The free electrons' plasma energy is 3.74 eV (3.9 across c and 3.4 along c). The plasmon is given for light polarised across c, where the crystal conducts best. That polarisation's ε₁ first rises through zero at 2.15 eV, but with an ε₂ of 7.7 that is too damped to count as a plasmon. The lowest zero that is sharp, or has little loss, is the plasmon at 12.45 eV.", "Up to 8 eV, the mean ε₂ of the transitions between bands has local peaks of 10 at 2.4 eV and 9.0 at 5.4 eV. For light polarised across c, the ε₂ of the transitions between bands is already over 1 at 0.3 eV, the lowest energy that is looked at, so no onset is given. A clear window, in which it stays under 1 just above the plasmon, is looked for only where the plasmon lies under 5 eV.", "Between 0.5 and 5 eV, a small sphere of it in water absorbs with its most prominent peak at 4.99 eV, where its cross-section for each volume is 66 μm² per μm³ and ε is −1.3 + 4.9i for the polarisation that absorbs most. The sphere's plasmon needs ε₁ near −3.5 and a small ε₂.", "From 4.40 eV to 5.14 eV, ε₁ is negative for one polarisation and positive for another, and that is the widest of several such stretches. But to count as hyperbolic it has to be larger in size than ε₂ in both, and no such range is 0.05 eV wide. Within that stretch it comes nearest at 4.52 eV, where ε is 1.6 + 8.1i across c and −1.7 + 8.6i along c.", "The remaining notes are on the crystal's structure and ground state.", "Another structure of this formula, one built by analogy with a form of DyCuGa, in space group C2/m, lies 5 meV per atom below the crystal.", "DFT often gives a metal weak moments that the real one lacks, so this one's may not be real."]}, "run_times": {"this_property": ["r²SCAN single point with independent-particle optics (6 atoms, 726 k-points, 107 bands, k·p interpolation between the k-points, spin-polarised): 3.2 min on 4 vCPUs (Intel Xeon)."]}}